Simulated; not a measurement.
{"formula": "LaAuSb2", "space_group": "P4/nmm", "property": "sound speeds, the Debye temperature, and rough estimates of the thermal conductivity", "method": {"name": "Christoffel's equation for sound, starting from the crystal as relaxed in vdW-DF-cx", "program": "VASP 6.6.1", "run_in": "vdW-DF-cx", "by_quantity": ["Debye temperature, longitudinal speed of sound, transverse speed of sound: vdW-DF-cx, from the elastic constants"], "in_general": "The elastic constants, from strained cells in the ground state's own method, give the speeds and the Debye temperature. Cahill's model gives the conductivity of a glass, and Slack's formula a rough one for the crystal, with no scattering calculated and the anharmonicity guessed from Poisson's ratio. In our test on 51 measured crystals, with r²SCAN's elastic constants, Slack's was typically off by a factor of 2.6, either way. The ground state's own program gives the stresses. Our own scripts fit the elastic constants to them, and apply the published formulas."}, "structure": {"origin_choice": 2, "cell": {"a": 4.441, "c": 10.329}, "sites": [["La", "2c", 0.25, 0.25, 0.2513], ["Au", "2a", 0.75, 0.25, 0], ["Sb", "2b", 0.75, 0.25, 0.5], ["Sb", "2c", 0.25, 0.25, 0.8259]], "relaxed_in": "vdW-DF-cx", "starting_structure": "a measured one from the Crystallography Open Database"}, "values": {"longitudinal_sound_speed_of_a_polycrystal_in_km/s": 3.52, "shear_sound_speed_of_a_polycrystal_in_km/s": 1.84, "Debye_mean_of_the_sound_speeds_in_km/s": 2.04, "highest_sound_speed_in_any_direction_in_km/s": 3.77, "lowest_sound_speed_in_any_direction_in_km/s": 1.55, "acoustic_impedance_of_a_polycrystal_in_MRayl": 33.2, "Debye_temperature_from_the_elastic_constants_in_K": 207, "least_lattice_thermal_conductivity_at_300_K_by_Cahill's_model_in_W/(m_K)": 0.45, "lattice_thermal_conductivity_at_300_K_by_Slack's_formula_in_W/(m_K)": null}, "notes_on_the_results": {"notes": ["Sound, from the elastic constants by VASP's vdW-DF-cx: in a polycrystal 3.52 km/s lengthwise and 1.84 in shear, from a bulk modulus of 74.2 GPa, a shear modulus of 31.9 GPa and a density of 9.45 g/cm³. Its acoustic impedance is 33.2 MRayl.", "The three waves' speeds in km/s are 3.57, 2.24 and 1.85 along a; 3.10, 1.85 and 1.85 along c. Over all directions they range from 1.55 to 3.77.", "Debye temperature: 207 K, from a mean speed of 2.04 km/s, which is over the single crystal's directions and weights the slowest waves most.", "Cahill's model gives 0.45 W/(m K) at 300 K for the conductivity that its lattice would have as a glass, which is roughly the least that it could have.", "In vdW-DF-cx it is a metal, whose electrons carry and scatter heat, so Slack's estimate is left out."]}, "run_times": {"this_calculation": ["The learned potential PET-OMat, finite-difference Hessian to precondition DFT's relaxation, 4 runs (8 atoms): 10 to 11 s each on 4 vCPUs (Intel Xeon), summing to 42 s.", "VASP, vdW-DF-cx relaxation in a fixed cell for the elastic constants, 4 runs (8 atoms, 1,575 k-points): from 21 min (3 steps) to 85 min (4 steps) on 16 vCPUs, summing to 3.5 h.", "Together these used 57 vCPU-hours."]}}